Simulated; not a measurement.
{"formula": "Nb3W2Mo2", "space_group": "P-1", "property": "orbital make-up of the electronic states", "method": {"name": "r²SCAN, with Löwdin's projections of the states", "program": "our DFT code", "known_error": "In our tests on 61 crystals, our DFT code and VASP agreed within 0.05 eV on a centre and 1 point on a share nine times in ten, but another choice of orbitals often changes a share by 10 to 60% of itself, and typically moves a centre by 0.1 eV, or by 0.3 for an early metal's d and 0.7 for a metal's p."}, "notes": ["Our DFT code projects the states on free atoms' orbitals, made orthogonal by Löwdin's method, and our own script averages over energy, so counts and shares are approximate.", "A shell's centre is the mean energy of the middle 80% of its filled states, over all its element's atoms, and its marks are the means around their 10% and 90% points. Its count includes its share of the bonds, so a formally empty shell has one too.", "Energies are from the Fermi level, and states are counted down to −17 eV. A shell may have gaps between its marks, so its centre is a mean and needn't be a level. Weight in a distant band can pull a mark far out, and the centre too.", "Densities of states are of both spins, and are converged to about 5%, except beside narrow peaks and in dips. Those at the Fermi level are averaged over about 0.1 eV, so beside a steep edge they take in its tail.", "The rest of the states lies in shells that aren't named, such as most elements' outer s, or in no orbital, as between the atoms. Most metals' empty p shells aren't projected on, so their neighbours' counts and shares take in part of that weight.", "These states are calculated without spin–orbit coupling, which would split W 5d."], "caution": "The crystal's structure or ground state is in some doubt; see the notes after the results.", "structure": {"cell": {"a": 2.79, "b": 6.985, "c": 6.985, "alpha": 118.09, "beta": 97.78, "gamma": 97.35}, "sites": [["Nb", "1a", 0, 0, 0], ["Nb", "2i", 0.4292, 0.5693, 0.7163], ["W", "2i", 0.1465, 0.8607, 0.5682], ["Mo", "2i", 0.2876, 0.7167, 0.1467]], "relaxed_in": "r²SCAN", "starting_structure": "a calculated one from the Alexandria database"}, "values": {"filled_shells": {"Nb 4d": {"electrons_per_atom": 4.2, "centre_eV": -2.03, "lower_mark_eV": -4.0, "upper_mark_eV": -0.5}, "W 5d": {"electrons_per_atom": 4.9, "centre_eV": -2.43, "lower_mark_eV": -4.3, "upper_mark_eV": -0.7}, "Mo 4d": {"electrons_per_atom": 5.2, "centre_eV": -2.33, "lower_mark_eV": -4.1, "upper_mark_eV": -0.7}}, "states_at_the_fermi_level_per_eV_per_atom": 0.51, "mean_states_per_eV_per_atom_in_ranges_from_the_fermi_level": {"−1.5 to 0 eV": 1.15, "−0.3 to 0 eV": 0.61, "0 to 0.3 eV": 0.48, "0 to 1.5 eV": 0.54}, "shares_at_the_fermi_level_percent": {"Nb 4d": 38, "Mo 4d": 22, "W 5d": 20, "the rest": 20}, "states_at_the_fermi_level_per_eV_per_atom_of_its_element": {"Nb 4d": 0.45, "W 5d": 0.36, "Mo 4d": 0.39}}, "ground_state": {"method": "r²SCAN", "program": "our DFT code", "energy_above_hull_meV_per_atom": 40, "magnetic_order": "none"}, "notes_on_the_results": {"notes": ["Within 1.5 eV of the Fermi level the density of states, per eV and atom and averaged over about 0.1 eV, is highest (1.63) at −0.95 eV. It stays above half of that from −2.73 to −0.33 eV, which reaches beyond those 1.5 eV. Within 1.5 eV of the Fermi level it is lowest (0.44) at +0.60 eV.", "The remaining notes are on the crystal's structure and ground state.", "Another structure of this formula, one from Alexandria in space group R-3m, lies 25 meV per atom below the crystal."]}, "run_times": {"this_property": ["Our DFT code, r²SCAN single point with density of states (7 atoms, 468 k-points, 2,904-point k-mesh for the density of states): 56 s on 16 vCPUs (AMD EPYC)."]}}